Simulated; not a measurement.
{"formula": "Zr2NbSn", "space_group": "P4/mmm", "property": "relaxed structure and formation energy", "method": {"name": "r²SCAN", "program": "dft", "known_error": "On alloys and other crystals with few anions or none in our tests, it missed measured formation enthalpies by 0.05 eV per atom and volumes by 1.5% on average. Its competing phases and elements may have used any of our builds. Put on one zero, their energies agreed within 0.13 meV per atom in nine of ten, but about one magnetic run in fifty ended in another state."}, "notes": ["The values with spin–orbit coupling rest on a further run, with no atom moved. All the others leave it out.", "The hull is built from a list of measured and predicted phases of these elements, in the same method. Most of those were relaxed by a learned potential and then loosely by DFT, which in a few left the potential's cell as it was.", "In our tests the cohesive energies of 22 transition metals missed by 0.4 eV per atom on average, and a compound carries its elements' errors in proportion.", "The states at the Fermi level are averaged over about 0.1 eV.", "The formation energy is relative to ω-Zr (lower in r²SCAN than its usual form), bcc Nb and grey Sn.", "Our list of phases has no other structure of this formula, so none was compared.", "r²SCAN puts grey tin, the reference for Sn, about 0.1 eV per atom too far below white tin, the metal (against the real difference in Mehl et al., arXiv:2010.07168). So a metal's formation energy can be about 0.1 eV too high for each Sn atom, as our fit to measured intermetallics also finds, with a wide scatter. That changes its energy above the hull only where elemental Sn is a competing phase."], "structure": {"cell": {"a": 4.679, "c": 3.825}, "sites": [["Zr", "2e", 0, 0.5, 0.5], ["Nb", "1a", 0, 0, 0], ["Sn", "1c", 0.5, 0.5, 0]], "relaxed_in": "r²SCAN", "before_relaxation": {"source": "a calculated one from the Alexandria database", "space_group": "P4/mmm", "cell": {"a": 4.694, "c": 3.827}, "sites": [["Zr", "2e", 0, 0.5, 0.5], ["Nb", "1a", 0, 0, 0], ["Sn", "1c", 0.5, 0.5, 0]]}}, "values": {"formation_energy_eV_per_atom": -0.34, "energy_above_hull_meV_per_atom": 82, "cohesive_energy_eV_per_atom": 5.61, "band_gap_eV": 0.0, "states_at_fermi_level_per_eV_per_atom": 0.73, "unenhanced_sommerfeld_coefficient_mJ_per_K2_per_mol_of_atoms": 1.71, "density_g_per_cm3": 7.82, "volume_Å3_per_atom": 20.93, "magnetic_order": "none", "formation_energy_with_spin_orbit_eV_per_atom": -0.341, "band_gap_with_spin_orbit_eV": 0.0, "states_at_fermi_level_with_spin_orbit_per_eV_per_atom": 0.72, "dimensions_of_bonding": 3, "is_polar": false, "nearest_neighbours_Å": {"Zr–Nb": 3.02, "Zr–Sn": 3.02}, "neighbours": {"Zr": "4 Nb at 3.02 Å, 4 Sn at 3.02 Å and 4 Zr at 3.31 Å [cuboctahedron]", "Nb": "8 Zr at 3.02 Å and 4 Sn at 3.31 Å [cuboctahedron]", "Sn": "8 Zr at 3.02 Å and 4 Nb at 3.31 Å [cuboctahedron]"}, "shortest_distances_of_other_pairs_Å": {"Nb–Nb": 3.83, "Sn–Sn": 3.83}, "lowest_mixture_of_other_formulas": [{"formula": "Zr5Sn3", "space_group": "P6_3/mcm", "share_of_atoms": 0.667, "formation_energy_eV_per_atom": -0.633, "structure_is_from": "the Materials Project"}, {"formula": "Nb", "share_of_atoms": 0.25}, {"formula": "Zr", "share_of_atoms": 0.083}], "energy_above_that_mixture_meV_per_atom": 82}, "notes_on_the_results": {"notes": ["DFT reaches this structure both by itself and after a learned potential has taken the relaxation's first steps. No distortion of lower symmetry was looked for, except any that an order of spins or orbitals brings, so the crystal may be unstable against one.", "No lower state came from starting with parallel or opposed spins."]}, "run_times": {"relaxation_and_ground_state": ["The learned potential PET-MAD, first guess at the structure, which DFT may not use (4 atoms): 11 s on 4 vCPUs (Intel Xeon).", "r²SCAN single point, 16 runs: from 4 s (4 atoms, 108 k-points, spin-polarised) to 21 s (8 atoms, 192 k-points, spin-polarised, light settings) on 4 vCPUs (Intel Xeon), summing to 3.0 min.", "r²SCAN relaxation, 4 runs (4 atoms): from 7 s (432 k-points, 2 steps) to 22 s (432 k-points, spin-polarised, 7 steps) on 4 vCPUs, summing to 57 s.", "r²SCAN relaxation (4 atoms, 2,352 k-points, 5 steps): 10 s on 16 vCPUs (Intel Xeon).", "r²SCAN single point with band energies (4 atoms, 500 k-points, bands at 249 k-points): 11 s on 4 vCPUs (Intel Xeon).", "r²SCAN single point with density of states (4 atoms, 1,728 k-points): 14 s on 4 vCPUs (Intel Xeon).", "r²SCAN+SOC single point with density of states (4 atoms, 1,728 k-points): 13 s on 16 vCPUs (Intel Xeon).", "Together these used 25 vCPU-minutes."]}}